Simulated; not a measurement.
{"formula": "K2SiAs2", "space_group": "Ibam", "property": "Seebeck coefficient against doping and temperature", "of": {"carriers": "holes"}, "method": {"name": "Boltzmann equation at a constant relaxation time, on HSE06's bands with spin–orbit coupling, as our own script fitted them to its levels and r²SCAN's", "program": "The DFT code and BoltzTraP2 26.3.1", "known_error": "In our only tests with gaps over 1 eV in r²SCAN, on three oxides and TiCoSb, whose gaps reach 2.2 eV, it fell short of all 14 measured coefficients, typically by a third."}, "notes": ["BoltzTraP2 interpolated the bands from 386 k-points that symmetry leaves distinct, and misses further points near the edges by about 1 meV.", "Each mass is that of one parabolic band with as many holes and the same conductivity or Seebeck coefficient.", "While one sign of carrier conducts, the coefficient depends on how the relaxation time changes with energy, and not on its length. The second set of values has scattering in proportion to the density of states, which in doped crystals missed measurements by more, nearly always falling short, and sometimes had the wrong sign.", "The highest power factor is sought among the dopings of 10¹⁷ to 10²¹ per cm³ that give the coefficient the carriers' own sign, and leave the Fermi level within 0.5 eV of the gap.", "Doping only moves the Fermi level in the static crystal's bands, which is crude at 10²¹ per cm³. Phonon drag and polarons are left out, and whether the crystal can be so doped or so heated isn't calculated.", "The remaining notes are on the crystal's structure and ground state.", "The gap in r²SCAN+rVV10 is typically 20 to 30% too narrow, by our tests."], "caution": "Some of these results are doubtful; see the notes after them.", "structure": {"cell": {"a": 6.932, "b": 13.216, "c": 6.323}, "sites": [["K", "8j", 0.1629, 0.3563, 0], ["Si", "4a", 0, 0, 0.25], ["As", "8j", 0.1688, 0.101, 0]], "relaxed_in": "r²SCAN+rVV10", "starting_structure": "a calculated one from the Materials Project"}, "values": {"net_doping_per_cm3": [1e+18, 1e+19, 1e+20, 1e+21], "seebeck_coefficient_microvolt_per_K": {"300 K": [554, 358, 178, 59], "600 K": [657, 459, 266, 94], "900 K": [703, 504, 308, 119]}, "seebeck_coefficient_with_scattering_by_density_of_states_microvolt_per_K": {"300 K": [484, 289, 112, 61], "600 K": [594, 397, 210, 96], "900 K": [662, 464, 272, 112]}, "seebeck_coefficient_by_axis_microvolt_per_K": {"a": {"300 K": [534, 336, 148, 1], "600 K": [605, 407, 211, 41], "900 K": [663, 465, 270, 128]}, "b": {"300 K": [531, 334, 148, -5], "600 K": [603, 405, 208, 17], "900 K": [638, 440, 242, 44]}, "c": {"300 K": [560, 364, 185, 65], "600 K": [668, 470, 277, 100], "900 K": [711, 513, 316, 123]}}, "conductivity_over_relaxation_time_1e18_per_ohm_m_s": {"300 K": [0.027, 0.27, 2.6, 19], "600 K": [0.023, 0.23, 2.2, 18], "900 K": [0.02, 0.2, 2.0, 17]}, "conductivity_over_relaxation_time_by_axis_1e18_per_ohm_m_s": {"a": {"300 K": [0.0047, 0.046, 0.41, 1.3], "600 K": [0.0029, 0.029, 0.26, 1.2], "900 K": [0.002, 0.02, 0.19, 1.2]}, "b": {"300 K": [0.014, 0.14, 1.2, 4.1], "600 K": [0.0086, 0.086, 0.78, 3.4], "900 K": [0.0057, 0.057, 0.53, 2.7]}, "c": {"300 K": [0.063, 0.63, 6.1, 53], "600 K": [0.057, 0.57, 5.6, 51], "900 K": [0.053, 0.53, 5.2, 48]}}, "undoped_seebeck_coefficient_microvolt_per_K": {"900 K": -198}, "undoped_seebeck_coefficient_with_scattering_by_density_of_states_microvolt_per_K": {"900 K": -285}, "undoped_seebeck_coefficient_by_axis_microvolt_per_K": {"a": {"900 K": -964}, "b": {"900 K": -401}, "c": {"900 K": 34}}, "undoped_conductivity_over_relaxation_time_1e18_per_ohm_m_s": {"900 K": 0.00023}, "undoped_conductivity_over_relaxation_time_by_axis_1e18_per_ohm_m_s": {"a": {"900 K": 0.00012}, "b": {"900 K": 8.1e-05}, "c": {"900 K": 0.00048}}, "undoped_carriers_of_each_sign_per_cm3": {"900 K": 4700000000000000.0}, "fermi_level_below_the_valence_band_top_eV": {"300 K": [-0.1, -0.04, 0.03, 0.17], "600 K": [-0.27, -0.15, -0.02, 0.16], "900 K": [-0.45, -0.27, -0.09, 0.15]}, "conductivity_mass_in_electron_masses": {"300 K": [1.0, 1.0, 1.1, 1.5], "600 K": [1.2, 1.2, 1.3, 1.5], "900 K": [1.4, 1.4, 1.4, 1.6]}, "seebeck_mass_in_electron_masses": {"300 K": [1.6, 1.6, 1.7, 2.0], "600 K": [1.8, 1.8, 1.8, 1.7], "900 K": [1.7, 1.7, 1.7, 1.5]}, "highest_power_factor_over_relaxation_time_1e10_W_per_m_K2_s": {"300 K": 9.2, "600 K": 21, "900 K": 28}, "doping_at_that_power_factor_per_cm3": {"300 K": 4e+20, "600 K": 4e+20, "900 K": 5e+20}, "seebeck_coefficient_at_that_power_factor_microvolt_per_K": {"300 K": 106, "600 K": 158, "900 K": 175}, "gap_of_these_bands_eV": 1.72}, "ground_state": {"method": "r²SCAN+rVV10", "program": "dft", "energy_above_hull_meV_per_atom": 0, "magnetic_order": "none"}, "notes_on_the_results": {"notes": ["The bands are r²SCAN's, corrected by a fit to HSE06's own levels at 37 k-points. Near the edges the fit misses a point that is left out of it by about 4 meV, on average.", "The bands have a gap of 1.72 eV, against a gap of 1.34 eV in r²SCAN with spin–orbit coupling.", "Within 0.3 eV of their top, the valence bands have maxima at the zone-boundary point k = (0, 1, 0) (one valley). Here k is in the reciprocal axes of the conventional cell. Valleys with a barrier of under 15 meV between them count as one.", "The undoped values hang on the gap, and the coefficient above all on the assumption that electrons and holes have the same relaxation time. At 900 K they hold only for a perfect crystal, since a real one's defects can outnumber so few carriers. At 900 K the coefficient can be tens of μV/K off, since the sums count no state over 18 kT from the Fermi level. At 300 and 600 K the gap is too wide for the sums to give them.", "The values without an axis are for grains of all orientations side by side. It can conduct under 5% as well along a as it does at best, so the coefficient there is of little use."]}, "run_times": {"this_property": ["r²SCAN single point, 2 runs (10 atoms): 8 s (32 k-points) and 10 s (128 k-points) on 4 vCPUs (AMD EPYC).", "r²SCAN single point with band energies, 2 runs (10 atoms, 32 k-points): 8 s (bands at 11 k-points) and 14 s (bands at 61 k-points) on 4 vCPUs (AMD EPYC).", "r²SCAN+SOC single point with band energies, 8 runs (10 atoms, 32 k-points): from 6 s (bands at 15 k-points) to 32 s (bands at 105 k-points) on 16 vCPUs (AMD EPYC), summing to 2.5 min.", "Gaussian-process model of a hybrid's correction to the bands, 3 runs: 2 s each on 4 vCPUs (AMD EPYC), summing to 6 s.", "HSE06+SOC single point with band energies, 2 runs (10 atoms, 16 k-points, light settings): 70 s (bands at 13 k-points) and 98 s (bands at 18 k-points) on 16 vCPUs (AMD EPYC).", "BoltzTraP2, band interpolation and Boltzmann transport (10 atoms, 7 bands, 386 irreducible k-points): 4 s on 4 vCPUs (AMD EPYC).", "BoltzTraP2, band interpolation and search for valleys (10 atoms, 7 bands, 386 irreducible k-points): 3 s on 4 vCPUs (AMD EPYC).", "Together these used 88 vCPU-minutes."]}}